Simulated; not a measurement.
{"formula": "CaAuGa2", "space_group": "Cmcm", "property": "orbital make-up of the electronic states", "method": {"name": "r²SCAN, with Löwdin's projections of the states", "program": "our DFT code", "known_error": "In our tests on 61 crystals, our DFT code and VASP agreed within 0.05 eV on a centre and 1 point on a share nine times in ten, but another choice of orbitals often changes a share by 10 to 60% of itself, and typically moves a centre by 0.1 eV, or by 0.3 for an early metal's d and 0.7 for a metal's p."}, "notes": ["Our DFT code projects the states on free atoms' orbitals, made orthogonal by Löwdin's method, and our own script averages over energy, so counts and shares are approximate.", "A shell's centre is the mean energy of the middle 80% of its filled states, over all its element's atoms, and its marks are the means around their 10% and 90% points. Its count includes its share of the bonds, so a formally empty shell has one too.", "Energies are from the Fermi level, and states are counted down to −12 eV, or −17 for Ga 4s and Ga 4p. A shell may have gaps between its marks, so its centre is a mean and needn't be a level. Weight in a distant band can pull a mark far out, and the centre too.", "Densities of states are of both spins, and are converged to about 5%, except beside narrow peaks and in dips. Those at the Fermi level are averaged over about 0.1 eV, so beside a steep edge they take in its tail.", "The rest of the states lies in shells that aren't named, such as most elements' outer s, or in no orbital, as between the atoms. Most metals' empty p shells aren't projected on, so their neighbours' counts and shares take in part of that weight.", "The empty d shell of Ca is projected on for the shares, and not for the counts.", "The d shell of Ca is wide enough to take in part of the neighbours' states, so its weight at the Fermi level can be too high.", "These states are calculated without spin–orbit coupling, which would split Au 5d."], "structure": {"cell": {"a": 4.493, "b": 10.309, "c": 6.745}, "sites": [["Ca", "4c", 0, 0.0888, 0.25], ["Au", "4c", 0, 0.7969, 0.25], ["Ga", "8f", 0, 0.375, 0.0559]], "relaxed_in": "r²SCAN", "starting_structure": "a calculated one from the Alexandria database"}, "values": {"filled_shells": {"Au 5d": {"electrons_per_atom": 9.6, "centre_eV": -5.18, "lower_mark_eV": -6.2, "upper_mark_eV": -4.0}, "Ga 4s": {"electrons_per_atom": 1.3, "centre_eV": -6.43, "lower_mark_eV": -9.2, "upper_mark_eV": -1.9}, "Ga 4p": {"electrons_per_atom": 2.5, "centre_eV": -2.99, "lower_mark_eV": -7.2, "upper_mark_eV": -0.5}}, "states_at_the_fermi_level_per_eV_per_atom": 0.27, "mean_states_per_eV_per_atom_in_ranges_from_the_fermi_level": {"−1.5 to 0 eV": 0.44, "−0.3 to 0 eV": 0.33, "0 to 0.3 eV": 0.23, "0 to 1.5 eV": 0.28}, "shares_at_the_fermi_level_percent": {"Ga 4p": 52, "Ca 3d": 24, "Ga 4s": 8, "Au 5d": 6, "the rest": 9}, "states_at_the_fermi_level_per_eV_per_atom_of_its_element": {"Ca 3d": 0.26, "Au 5d": 0.07, "Ga 4s": 0.041, "Ga 4p": 0.28}}, "ground_state": {"method": "r²SCAN", "program": "our DFT code", "energy_above_hull_meV_per_atom": 8, "magnetic_order": "none"}, "notes_on_the_results": {"notes": ["Within 1.5 eV of the Fermi level the density of states, per eV and atom and averaged over about 0.1 eV, is highest (0.55) at −1.35 eV. It stays above half of that from −1.73 to −0.03 eV, which reaches beyond those 1.5 eV. Within 1.5 eV of the Fermi level it is lowest (0.20) at +0.45 eV."]}, "run_times": {"this_property": ["Our DFT code, r²SCAN single point with density of states, 2 runs (8 atoms, 486 k-points, 2,560-point k-mesh for the density of states): 23 to 25 s each on 16 vCPUs (AMD EPYC).", "Of these, the runs added for the analysis of the shells (methods run: r²SCAN) used 6.1 vCPU-minutes.", "Of these, the runs added for the analysis of the Fermi level (methods run: r²SCAN) used 6.7 vCPU-minutes.", "A calculation may also rest on runs that weren't added for it."]}}